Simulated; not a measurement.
{"formula": "GeSi2O6", "space_group": "C2/c", "property": "orbital make-up of the electronic states", "method": {"name": "r²SCAN, with Löwdin's projections of the states", "program": "our DFT code", "known_error": "In our tests on 61 crystals, our DFT code and VASP agreed within 0.05 eV on a centre and 1 point on a share nine times in ten, but another choice of orbitals often changes a share by 10 to 60% of itself, and typically moves a centre by 0.1 eV, or by 0.3 for an early metal's d and 0.7 for a metal's p."}, "notes": ["Our DFT code projects the states on free atoms' orbitals, made orthogonal by Löwdin's method, and our own script averages over energy, so counts and shares are approximate.", "A shell's centre is the mean energy of the middle 80% of its filled states, over all its element's atoms, and its marks are the means around their 10% and 90% points. Its count includes its share of the bonds, so a formally empty shell has one too.", "What a shell has below the lowest energy that is counted, as in the 2s bands of N, O and F, is left out, so its count can be short.", "Energies are from the valence-band top, and states are counted down to −12 eV, or −17 for Ge 4s. A shell may have gaps between its marks, so its centre is a mean and needn't be a level. Weight in a distant band can pull a mark far out, and the centre too.", "The shares of the highest filled and the lowest empty state are means over any states that are degenerate with them. Those within 0.3 eV can differ, since a flatter band nearby can outweigh that state.", "The remaining notes are on the crystal's structure and ground state.", "The gap in r²SCAN is typically 20 to 30% too narrow, by our tests."], "caution": "Some of these results are doubtful; see the notes after them.", "structure": {"cell": {"a": 10.458, "b": 10.708, "c": 5.206, "beta": 120.45}, "sites": [["Ge", "4e", 0, 0.2083, 0.25], ["Si", "8f", 0.2111, 0.4201, 0.2918], ["O", "8f", 0.1147, 0.1154, 0.5543], ["O", "8f", 0.1092, 0.2965, 0.1541], ["O", "8f", 0.1734, 0.4812, 0.5297]], "relaxed_in": "r²SCAN", "starting_structure": "a calculated one from the Alexandria database"}, "values": {"filled_shells": {"Ge 4s": {"electrons_per_atom": 0.5, "centre_eV": -7.91, "lower_mark_eV": -8.9, "upper_mark_eV": -5.7}, "Ge 4p": {"electrons_per_atom": 1.0, "centre_eV": -4.4, "lower_mark_eV": -6.1, "upper_mark_eV": -2.0}, "Si 3p": {"electrons_per_atom": 0.9, "centre_eV": -4.39, "lower_mark_eV": -6.9, "upper_mark_eV": -1.8}, "O 2p": {"electrons_per_atom": 5.1, "centre_eV": -2.52, "lower_mark_eV": -6.5, "upper_mark_eV": -0.5}}, "shares_within_0.3_eV_of_the_valence_band_top_percent": {"O 2p": 98, "the rest": 1}, "shares_within_0.3_eV_of_the_conduction_band_bottom_percent": {"Ge 4s": 32, "O 2p": 12, "Si 3p": 4, "Ge 4p": 1, "the rest": 52}, "shares_of_the_highest_filled_state_percent": {"O 2p": 99, "the rest": 1}, "shares_of_the_lowest_empty_state_percent": {"Ge 4s": 32, "O 2p": 10, "Si 3p": 1, "the rest": 56}}, "ground_state": {"method": "r²SCAN", "program": "our DFT code", "energy_above_hull_meV_per_atom": 42, "magnetic_order": "none"}, "notes_on_the_results": {"notes": ["The rest of the states lies in shells that aren't named, such as most elements' outer s, or in no orbital, as between the atoms. At the conduction-band bottom it is so large that the named shells are a poor description.", "The remaining notes are on the crystal's structure and ground state.", "The crystal's relaxation moved far from the starting structure."]}, "run_times": {"this_property": ["Our DFT code, r²SCAN single point with density of states (18 atoms, 96 k-points, 768-point k-mesh for the density of states): 35 s on 16 vCPUs (AMD EPYC)."]}}